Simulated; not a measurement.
{"formula": "K5OsO6", "space_group": "C2/m", "property": "effective masses", "method": {"name": "r²SCAN without spin–orbit coupling or phonons, as the bare bands' conductivity masses, averaged over each edge's carriers at 300 K", "program": "The DFT code and BoltzTraP2 26.3.1"}, "notes": ["A carrier's mass is the harmonic mean over directions.", "The distance to the next band is the least at one k-point, among the states within 0.1 eV of the edge.", "Spin–orbit coupling on its heavy atoms can change the masses markedly.", "The moments are held in their order, which a real crystal may have lost at 300 K. Another order, even of nearly the same energy, can halve or double a heavy mass.", "Values are capped at 50 mₑ. A heavier mass is only rough, and the interpolation's noise can make it far too light.", "The remaining notes are on the crystal's structure and ground state.", "The magnetic orders were compared without spin–orbit coupling, which is strong on Os, and can change which is lowest.", "r²SCAN can choose the wrong magnetic order, or give one to a crystal that really has none."], "caution": "Some of these results are doubtful; see the notes after them.", "values": {"electron_mass_mₑ": 7.5, "electron_masses_by_direction_mₑ": {"at 6° from a": 3.7, "at 6° from the normal to the ab plane": 12, "along b": 24}, "electron_density_of_states_mass_mₑ": 10, "effective_density_of_conduction_states_at_300_K_per_cm3": 8.1e+20, "distance_to_the_next_conduction_band_of_its_spin_eV": 0.0, "hole_mass_mₑ": 17, "hole_masses_by_direction_mₑ": {"along b": 12, "at 12° from [101]": 13, "at 14° from [10−1]": "over 50"}, "hole_density_of_states_mass_mₑ": 16, "effective_density_of_valence_states_at_300_K_per_cm3": 1.6e+21, "distance_to_the_next_valence_band_of_its_spin_eV": 1.31}, "structure": {"cell": {"a": 6.333, "b": 10.868, "c": 6.139, "beta": 110.22}, "sites": [["K", "2a", 0, 0, 0], ["K", "4g", 0, 0.33, 0], ["K", "4h", 0, 0.1661, 0.5], ["Os", "2d", 0, 0.5, 0.5], ["O", "4i", 0.322, 0, 0.6865], ["O", "8j", 0.1885, 0.3744, 0.6947]], "relaxed_in": "r²SCAN", "starting_structure": "a calculated one, made by putting other elements into a structure from the Materials Project or the Crystallography Open Database and relaxing it with the learned potential PET-OMat"}, "ground_state": {"method": "r²SCAN", "program": "dft", "energy_above_hull_meV_per_atom": 0, "magnetic_order": "antiferromagnetic"}, "notes_on_the_results": {"notes": ["Holes: 12.2 mₑ along b, 12.6 at 12° from [101] and 65 at 14° from [10−1], with a harmonic mean of 17.0. Their density-of-states mass, with all bands and valleys, is 15.6 mₑ. At the edge's own wavevector, the next band of its spin lies 1.44 eV lower. Among the states within 0.1 eV of the edge, that vertical distance falls to about 1.31 eV.", "The gap of these bands, 0.24 eV, is well under HSE06's, 1.46, but HSE06 can overstate the gaps of such compounds, so either may be the nearer.", "The real crystal may be a metal, without these band edges.", "The magnetic cell is twice as large as the crystal's primitive cell. That folds the bands, so the next band can be the same one, brought from another wavevector.", "The remaining notes are on the crystal's structure and ground state.", "Without a U, the gap in r²SCAN of a compound with moments on an open d shell can be several times too narrow."], "on_the_method": {"known_error": "We have no test on magnets or on bands as narrow as its electrons' and holes', whose masses depend strongly on the functional, and whose real carriers often hop as small polarons."}}, "run_times": {"this_property": ["r²SCAN single point with band energies, 6 runs (24 atoms, 256 k-points, spin-polarised): from 35 s (bands at 44 k-points) to 2.6 min (bands at 280 k-points) on 16 vCPUs, summing to 8.4 min.", "BoltzTraP2, band interpolation and Boltzmann transport (24 atoms, 10 bands, 450 irreducible k-points): 5 s on 4 vCPUs (AMD EPYC).", "Together these used 2.3 vCPU-hours."]}}